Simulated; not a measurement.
{"material": "amorphous Al₀.₉Y₀.₁O₀.₉₁N₀.₃₉ on 4H-SiC", "family": "amorphous insulators on GaN and silicon carbide", "design": {"channel": "4H-SiC", "host": "Al", "guest": "Y", "share": 0.1, "nitrogen": 0.3}, "what": "one periodic stack of amorphous Al₀.₉Y₀.₁O₀.₉₁N₀.₃₉ and 4H-SiC(0001), with two interfaces", "formula": "Al46Y5C120H24N23O54Si120", "method": "Quenched from the melt with the learned potential PET-MAD, and partly relaxed in r²SCAN with the channel's inner planes held. The barriers use this stack's line-up, HSE06 edges for the channel, and dielectric-dependent PBE0 edges for the vibrating glass. The channel is two mirrored halves, whose backs are capped with hydrogen and face each other across a gap.", "check_against_measurements": {"summary": "Barriers for holes were compared with 18 photoemission values from three groups, mostly of simple oxides on GaN. A change of insulator within one group's values was 0.63 eV off, against 1.03 eV for predicting no change, but among the metal oxides alone it was hardly better than predicting no change. Barriers for electrons failed the same check (1.6 eV off, no better than no change), and oxynitrides, the interface's own dipole and the other properties are unchecked.", "properties": {"barrier for holes": {"bar": "missed, with an error in a change of 0.63 eV, where 0.5 was allowed and predicting no change gives 1.03", "least_change_taken_as_resolved": "0.65 eV"}}, "failed": {"barrier for electrons": "an error in a change of 1.63 eV, against a bar of 0.50 and 1.60 for predicting no change"}}, "known_limit": "Against 12 measured cases on GaN and SiC, ten of this method's conduction edges were within about 0.8 eV, as often high as low. MgO's was about 3 eV too low, and that of an oxide of Al and Ti 1.5 eV too high. So a change in the barrier for electrons between insulators was no better than predicting none.", "caveats": ["By our own rule, a cell is partly crystallised if its cations' strongest Bragg peak is over half a perfect crystal's. Glassy ones have 0.15 to 0.4 of it, and some lie between.", "The hybrid's gaps of these glasses can miss those of real films by about 2 eV either way. Silica's is 9.9 eV against a measured 8.9 (Afanas'ev and Stesmans, 2000), and MgO's barriers on GaN are 2.3 eV for holes and 0.1 for electrons, against a measured 1.2 and 2.8 (Supardan and colleagues, 2019)."], "against_photoemission": "This very pair wasn't compared. In the check's Al₂O₃ on 4H-SiC, the insulator's conduction edge over the channel's valence edge is 0.82 eV below one group's measured value, and the barrier for holes is 0.71 eV above one group's measured value. Nitrogen moves the valence edge, and this design may miss by another amount.", "quench_ps": 13.8, "partly_crystallised": false, "strongest_bragg_peak_of_the_cations": 0.282, "barriers_ev": {"electrons": 0.226, "holes": 1.887}, "r2scan_gap_at_one_k_point_ev": 2.929, "largest_force_left_ev_angstrom": 0.054, "structure_from_learned_potential": {"lattice_angstrom": [[9.228, 5.328, 0.0], [-9.228, 5.328, 0.0], [0.0, 0.0, 45.11]], "sites_fractional": [["Si", 0.0002, 0.5009, 0.6077], ["Si", 0.1618, 0.8397, 0.6078], ["Si", 0.0012, 0.0076, 0.6075], ["Si", 0.1708, 0.3416, 0.6075], ["Si", 0.3324, 0.6741, 0.6081], ["Si", 0.3378, 0.1752, 0.6092], ["Si", 0.5019, 0.5057, 0.6051], ["Si", 0.6699, 0.8408, 0.6085], ["Si", 0.4966, 0.0028, 0.6085], ["Si", 0.6693, 0.338, 0.6077], ["Si", 0.8348, 0.6724, 0.6073], ["Si", 0.8345, 0.1713, 0.609], ["C", 0.1647, 0.6709, 0.5941], ["C", 0.3324, 0.0049, 0.594], ["C", 0.1698, 0.1728, 0.5944], ["C", 0.3351, 0.5082, 0.5932], ["C", 0.5007, 0.838, 0.5948], ["C", 0.5023, 0.3376, 0.593], ["C", 0.6694, 0.6733, 0.5936], ["C", 0.8352, 0.0066, 0.5937], ["C", 0.6665, 0.1683, 0.5947], ["C", 0.8359, 0.5051, 0.5938], ["C", 0.9974, 0.839, 0.5934], ["C", 0.0007, 0.3354, 0.5938], ["Si", 0.1661, 0.6672, 0.552], ["Si", 0.3332, 0.0011, 0.5521], ["Si", 0.1674, 0.1676, 0.5521], ["Si", 0.3335, 0.5016, 0.5515], ["Si", 0.4998, 0.8341, 0.5522], ["Si", 0.5001, 0.3332, 0.5516], ["Si", 0.6675, 0.6681, 0.5516], ["Si", 0.8337, 0.0014, 0.5519], ["Si", 0.6664, 0.1666, 0.5522], ["Si", 0.8339, 0.5009, 0.5518], ["Si", 0.9995, 0.8342, 0.5516], ["Si", 0.9998, 0.333, 0.5519], ["C", 0.1667, 0.5, 0.5378], ["C", 0.3333, 0.8333, 0.5378], ["C", 0.1667, 1.0, 0.5378], ["C", 0.3333, 0.3333, 0.5378], ["C", 0.5, 0.6667, 0.5378], ["C", 0.5, 0.1667, 0.5378], ["C", 0.6667, 0.5, 0.5378], ["C", 0.8333, 0.8333, 0.5378], ["C", 0.6667, 1.0, 0.5378], ["C", 0.8333, 0.3333, 0.5378], ["C", 0.0, 0.6667, 0.5378], ["C", 0.0, 0.1667, 0.5378], ["Si", 0.1667, 0.5, 0.4959], ["Si", 0.3333, 0.8333, 0.4959], ["Si", 0.1667, 1.0, 0.4959], ["Si", 0.3333, 0.3333, 0.4959], ["Si", 0.5, 0.6667, 0.4959], ["Si", 0.5, 0.1667, 0.4959], ["Si", 0.6667, 0.5, 0.4959], ["Si", 0.8333, 0.8333, 0.4959], ["Si", 0.6667, 1.0, 0.4959], ["Si", 0.8333, 0.3333, 0.4959], ["Si", 0.0, 0.6667, 0.4959], ["Si", 0.0, 0.1667, 0.4959], ["C", 0.1667, 0.6667, 0.4819], ["C", 0.3333, 0.0, 0.4819], ["C", 0.1667, 0.1667, 0.4819], ["C", 0.3333, 0.5, 0.4819], ["C", 0.5, 0.8333, 0.4819], ["C", 0.5, 0.3333, 0.4819], ["C", 0.6667, 0.6667, 0.4819], ["C", 0.8333, 0.0, 0.4819], ["C", 0.6667, 0.1667, 0.4819], ["C", 0.8333, 0.5, 0.4819], ["C", 0.0, 0.8333, 0.4819], ["C", 0.0, 0.3333, 0.4819], ["Si", 0.1667, 0.6667, 0.44], ["Si", 0.3333, 0.0, 0.44], ["Si", 0.1667, 0.1667, 0.44], ["Si", 0.3333, 0.5, 0.44], ["Si", 0.5, 0.8333, 0.44], ["Si", 0.5, 0.3333, 0.44], ["Si", 0.6667, 0.6667, 0.44], ["Si", 0.8333, 0.0, 0.44], ["Si", 0.6667, 0.1667, 0.44], ["Si", 0.8333, 0.5, 0.44], ["Si", 0.0, 0.8333, 0.44], ["Si", 0.0, 0.3333, 0.44], ["C", 1.0, 0.5, 0.4262], ["C", 0.1667, 0.8333, 0.4262], ["C", 0.0, 0.0, 0.4262], ["C", 0.1667, 0.3333, 0.4262], ["C", 0.3333, 0.6667, 0.4262], ["C", 0.3333, 0.1667, 0.4262], ["C", 0.5, 0.5, 0.4262], ["C", 0.6667, 0.8333, 0.4262], ["C", 0.5, 1.0, 0.4262], ["C", 0.6667, 0.3333, 0.4262], ["C", 0.8333, 0.6667, 0.4262], ["C", 0.8333, 0.1667, 0.4262], ["Si", 1.0, 0.5, 0.3842], ["Si", 0.1667, 0.8333, 0.3842], ["Si", 0.0, 0.0, 0.3842], ["Si", 0.1667, 0.3333, 0.3842], ["Si", 0.3333, 0.6667, 0.3842], ["Si", 0.3333, 0.1667, 0.3842], ["Si", 0.5, 0.5, 0.3842], ["Si", 0.6667, 0.8333, 0.3842], ["Si", 0.5, 1.0, 0.3842], ["Si", 0.6667, 0.3333, 0.3842], ["Si", 0.8333, 0.6667, 0.3842], ["Si", 0.8333, 0.1667, 0.3842], ["C", 0.1667, 0.6667, 0.3703], ["C", 0.3333, 0.0, 0.3703], ["C", 0.1667, 0.1667, 0.3703], ["C", 0.3333, 0.5, 0.3703], ["C", 0.5, 0.8333, 0.3703], ["C", 0.5, 0.3333, 0.3703], ["C", 0.6667, 0.6667, 0.3703], ["C", 0.8333, 0.0, 0.3703], ["C", 0.6667, 0.1667, 0.3703], ["C", 0.8333, 0.5, 0.3703], ["C", 0.0, 0.8333, 0.3703], ["C", 0.0, 0.3333, 0.3703], ["H", 0.1667, 0.6667, 0.3465], ["H", 0.3333, 0.0, 0.3465], ["H", 0.1667, 0.1667, 0.3465], ["H", 0.3333, 0.5, 0.3465], ["H", 0.5, 0.8333, 0.3465], ["H", 0.5, 0.3333, 0.3465], ["H", 0.6667, 0.6667, 0.3465], ["H", 0.8333, 0.0, 0.3465], ["H", 0.6667, 0.1667, 0.3465], ["H", 0.8333, 0.5, 0.3465], ["H", 0.0, 0.8333, 0.3465], ["H", 0.0, 0.3333, 0.3465], ["Si", 0.0016, 0.5056, 0.9992], ["Si", 0.1699, 0.8362, 0.0029], ["Si", 0.9923, 0.9927, 0.9986], ["Si", 0.1635, 0.33, 0.9991], ["Si", 0.3342, 0.6619, 0.9993], ["Si", 0.3359, 0.1686, 0.0011], ["Si", 0.4979, 0.4933, 0.0011], ["Si", 0.6626, 0.8269, 0.9989], ["Si", 0.5044, 0.9991, 0.0021], ["Si", 0.6661, 0.3326, 0.0011], ["Si", 0.835, 0.6656, 0.9981], ["Si", 0.8282, 0.1647, 0.9961], ["C", 0.1698, 0.667, 0.0138], ["C", 0.3364, 0.0009, 0.0151], ["C", 0.162, 0.1624, 0.0128], ["C", 0.3311, 0.4955, 0.0139], ["C", 0.4993, 0.8286, 0.0137], ["C", 0.4999, 0.3324, 0.0157], ["C", 0.6666, 0.6634, 0.0131], ["C", 0.8286, 0.9974, 0.0121], ["C", 0.6685, 0.1664, 0.0143], ["C", 0.8353, 0.5013, 0.0136], ["C", 1.0, 0.8324, 0.0141], ["C", 0.9974, 0.3335, 0.0115], ["Si", 0.1672, 0.6663, 0.0559], ["Si", 0.334, 0.0005, 0.0565], ["Si", 0.1653, 0.1657, 0.0553], ["Si", 0.3327, 0.499, 0.0558], ["Si", 0.5001, 0.8322, 0.0558], ["Si", 0.4999, 0.3334, 0.0566], ["Si", 0.6671, 0.6663, 0.0554], ["Si", 0.8323, 0.9998, 0.0548], ["Si", 0.6678, 0.1669, 0.0558], ["Si", 0.834, 0.5006, 0.0555], ["Si", 0.9995, 0.8334, 0.0558], ["Si", 0.9988, 0.333, 0.0548], ["C", 0.1667, 0.5, 0.0696], ["C", 0.3333, 0.8333, 0.0696], ["C", 0.1667, 1.0, 0.0696], ["C", 0.3333, 0.3333, 0.0696], ["C", 0.5, 0.6667, 0.0696], ["C", 0.5, 0.1667, 0.0696], ["C", 0.6667, 0.5, 0.0696], ["C", 0.8333, 0.8333, 0.0696], ["C", 0.6667, 1.0, 0.0696], ["C", 0.8333, 0.3333, 0.0696], ["C", 0.0, 0.6667, 0.0696], ["C", 0.0, 0.1667, 0.0696], ["Si", 0.1667, 0.5, 0.1116], ["Si", 0.3333, 0.8333, 0.1116], ["Si", 0.1667, 1.0, 0.1116], ["Si", 0.3333, 0.3333, 0.1116], ["Si", 0.5, 0.6667, 0.1116], ["Si", 0.5, 0.1667, 0.1116], ["Si", 0.6667, 0.5, 0.1116], ["Si", 0.8333, 0.8333, 0.1116], ["Si", 0.6667, 1.0, 0.1116], ["Si", 0.8333, 0.3333, 0.1116], ["Si", 0.0, 0.6667, 0.1116], ["Si", 0.0, 0.1667, 0.1116], ["C", 0.1667, 0.6667, 0.1256], ["C", 0.3333, 0.0, 0.1256], ["C", 0.1667, 0.1667, 0.1256], ["C", 0.3333, 0.5, 0.1256], ["C", 0.5, 0.8333, 0.1256], ["C", 0.5, 0.3333, 0.1256], ["C", 0.6667, 0.6667, 0.1256], ["C", 0.8333, 0.0, 0.1256], ["C", 0.6667, 0.1667, 0.1256], ["C", 0.8333, 0.5, 0.1256], ["C", 0.0, 0.8333, 0.1256], ["C", 0.0, 0.3333, 0.1256], ["Si", 0.1667, 0.6667, 0.1675], ["Si", 0.3333, 0.0, 0.1675], ["Si", 0.1667, 0.1667, 0.1675], ["Si", 0.3333, 0.5, 0.1675], ["Si", 0.5, 0.8333, 0.1675], ["Si", 0.5, 0.3333, 0.1675], ["Si", 0.6667, 0.6667, 0.1675], ["Si", 0.8333, 0.0, 0.1675], ["Si", 0.6667, 0.1667, 0.1675], ["Si", 0.8333, 0.5, 0.1675], ["Si", 0.0, 0.8333, 0.1675], ["Si", 0.0, 0.3333, 0.1675], ["C", 1.0, 0.5, 0.1813], ["C", 0.1667, 0.8333, 0.1813], ["C", 0.0, 0.0, 0.1813], ["C", 0.1667, 0.3333, 0.1813], ["C", 0.3333, 0.6667, 0.1813], ["C", 0.3333, 0.1667, 0.1813], ["C", 0.5, 0.5, 0.1813], ["C", 0.6667, 0.8333, 0.1813], ["C", 0.5, 1.0, 0.1813], ["C", 0.6667, 0.3333, 0.1813], ["C", 0.8333, 0.6667, 0.1813], ["C", 0.8333, 0.1667, 0.1813], ["Si", 1.0, 0.5, 0.2233], ["Si", 0.1667, 0.8333, 0.2233], ["Si", 0.0, 0.0, 0.2233], ["Si", 0.1667, 0.3333, 0.2233], ["Si", 0.3333, 0.6667, 0.2233], ["Si", 0.3333, 0.1667, 0.2233], ["Si", 0.5, 0.5, 0.2233], ["Si", 0.6667, 0.8333, 0.2233], ["Si", 0.5, 1.0, 0.2233], ["Si", 0.6667, 0.3333, 0.2233], ["Si", 0.8333, 0.6667, 0.2233], ["Si", 0.8333, 0.1667, 0.2233], ["C", 0.1667, 0.6667, 0.2372], ["C", 0.3333, 0.0, 0.2372], ["C", 0.1667, 0.1667, 0.2372], ["C", 0.3333, 0.5, 0.2372], ["C", 0.5, 0.8333, 0.2372], ["C", 0.5, 0.3333, 0.2372], ["C", 0.6667, 0.6667, 0.2372], ["C", 0.8333, 0.0, 0.2372], ["C", 0.6667, 0.1667, 0.2372], ["C", 0.8333, 0.5, 0.2372], ["C", 0.0, 0.8333, 0.2372], ["C", 0.0, 0.3333, 0.2372], ["H", 0.1667, 0.6667, 0.261], ["H", 0.3333, 0.0, 0.261], ["H", 0.1667, 0.1667, 0.261], ["H", 0.3333, 0.5, 0.261], ["H", 0.5, 0.8333, 0.261], ["H", 0.5, 0.3333, 0.261], ["H", 0.6667, 0.6667, 0.261], ["H", 0.8333, 0.0, 0.261], ["H", 0.6667, 0.1667, 0.261], ["H", 0.8333, 0.5, 0.261], ["H", 0.0, 0.8333, 0.261], ["H", 0.0, 0.3333, 0.261], ["Al", 0.9912, 0.7186, 0.6723], ["O", 0.8473, 0.1318, 0.8836], ["Al", 0.9984, 0.1077, 0.8784], ["O", 0.3191, 0.5621, 0.8185], ["Al", 0.9047, 0.4375, 0.7924], ["O", 0.1384, 0.0384, 0.7439], ["N", 0.0621, 0.6056, 0.8112], ["O", 0.5177, 0.8857, 0.896], ["N", 0.3993, 0.0397, 0.9146], ["O", 0.0166, 0.0977, 0.8379], ["Y", 0.1584, 0.1438, 0.9363], ["O", 0.0003, 0.0148, 0.6447], ["Al", 0.985, 0.8207, 0.8857], ["O", 0.09, 0.0207, 0.8925], ["O", 0.3187, 0.6586, 0.7666], ["Al", 0.4562, 0.2044, 0.8942], ["Al", 0.0205, 0.0425, 0.7148], ["Al", 0.4205, 0.0852, 0.7877], ["N", 0.8626, 0.5382, 0.6943], ["Al", 0.7844, 0.7824, 0.9406], ["N", 0.1489, 0.8497, 0.6454], ["O", 0.5243, 0.8906, 0.7208], ["O", 0.5584, 0.6753, 0.8609], ["O", 0.0625, 0.3813, 0.8471], ["O", 0.3776, 0.3756, 0.8518], ["Al", 0.5275, 0.3453, 0.9434], ["O", 0.8366, 0.1683, 0.6464], ["Al", 0.6977, 0.6787, 0.8839], ["O", 0.1636, 0.3126, 0.7933], ["O", 0.6568, 0.3349, 0.9659], ["O", 0.7254, 0.9223, 0.7674], ["N", 0.249, 0.1004, 0.8018], ["Al", 0.4333, 0.7116, 0.8832], ["Al", 0.3333, 0.5004, 0.7802], ["O", 0.1826, 0.8465, 0.9653], ["O", 0.741, 0.1615, 0.7467], ["Al", 0.7195, 0.0743, 0.7813], ["N", 0.6318, 0.3309, 0.9084], ["O", 0.8125, 0.1597, 0.9602], ["N", 0.8348, 0.9811, 0.7025], ["Al", 0.3005, 0.8389, 0.6646], ["O", 0.6181, 0.6866, 0.7334], ["O", 0.1229, 0.2787, 0.8974], ["N", 0.344, 0.1875, 0.648], ["Al", 0.0223, 0.7021, 0.9466], ["N", 0.845, 0.2395, 0.8047], ["N", 0.0191, 0.3847, 0.6993], ["Al", 0.6819, 0.405, 0.7122], ["N", 0.4095, 0.0176, 0.7505], ["O", 0.6238, 0.6331, 0.9197], ["N", 0.5377, 0.4266, 0.6925], ["Al", 0.503, 0.4951, 0.7271], ["O", 0.1574, 0.3252, 0.9622], ["Al", 0.1772, 0.5698, 0.836], ["O", 0.6475, 0.8007, 0.9616], ["O", 0.974, 0.9778, 0.9619], ["Al", 0.8411, 0.3504, 0.671], ["O", 0.3169, 0.6829, 0.6448], ["Al", 0.5079, 0.1716, 0.6661], ["Al", 0.4646, 0.5483, 0.8323], ["Al", 0.1806, 0.3399, 0.7133], ["O", 0.0228, 0.5439, 0.9623], ["O", 0.1687, 0.1827, 0.6922], ["Y", 0.642, 0.0858, 0.9236], ["O", 0.394, 0.1253, 0.8591], ["Al", 0.1943, 0.2039, 0.7656], ["Y", 0.1242, 0.4619, 0.9299], ["Al", 0.1704, 0.5105, 0.6675], ["O", 0.6332, 0.4452, 0.7482], ["O", 0.3062, 0.4818, 0.6895], ["N", 0.6743, 0.3411, 0.6456], ["N", 0.8271, 0.628, 0.8669], ["Al", 0.8341, 0.0055, 0.6627], ["O", 0.945, 0.4424, 0.8982], ["Al", 0.5733, 0.084, 0.7252], ["Al", 0.033, 0.5684, 0.7163], ["Al", 0.1708, 0.0306, 0.6658], ["O", 0.5633, 0.0382, 0.8041], ["O", 0.4899, 0.4802, 0.9639], ["O", 0.4754, 0.9988, 0.6456], ["Al", 0.2211, 0.943, 0.7265], ["O", 0.83, 0.6644, 0.645], ["Y", 0.2919, 0.8958, 0.8789], ["Al", 0.0195, 0.2502, 0.8182], ["O", 0.194, 0.3683, 0.6434], ["Al", 0.3656, 0.8186, 0.7443], ["O", 0.0779, 0.7622, 0.9099], ["O", 0.9279, 0.819, 0.8061], ["Al", 0.3788, 0.2279, 0.8305], ["N", 0.3488, 0.1699, 0.9635], ["O", 0.3751, 0.299, 0.9116], ["O", 0.8378, 0.8415, 0.9016], ["Al", 0.3598, 0.37, 0.6663], ["O", 0.5101, 0.5045, 0.6415], ["N", 0.5402, 0.2634, 0.8076], ["Al", 0.6656, 0.505, 0.6607], ["O", 0.0559, 0.8947, 0.6955], ["O", 0.9994, 0.4804, 0.6443], ["Al", 0.3491, 0.0047, 0.9519], ["Al", 0.1357, 0.6345, 0.7712], ["O", 0.0835, 0.8523, 0.8498], ["O", 0.6891, 0.8597, 0.6441], ["Al", 0.4741, 0.6178, 0.9417], ["Al", 0.927, 0.2879, 0.735], ["O", 0.334, 0.9911, 0.6914], ["Al", 0.911, 0.3093, 0.8718], ["N", 0.3235, 0.3886, 0.7461], ["N", 0.5331, 0.5454, 0.7959], ["N", 0.6491, 0.2255, 0.6973], ["Al", 0.0783, 0.9758, 0.822], ["O", 0.7966, 0.525, 0.8001], ["O", 0.3403, 0.6443, 0.9628], ["N", 0.8547, 0.6822, 0.9604], ["O", 0.1596, 0.6738, 0.6851], ["N", 0.3473, 0.5551, 0.9079], ["Al", 0.6806, 0.8724, 0.7257], ["Al", 0.9325, 0.6736, 0.8277], ["Al", 0.6693, 0.2119, 0.8242], ["Y", 0.7376, 0.7305, 0.7766], ["O", 0.4979, 0.9928, 0.9657], ["O", 0.7596, 0.3158, 0.8559], ["N", 0.1644, 0.7546, 0.7397], ["Al", 0.3122, 0.3889, 0.889], ["Al", 0.7836, 0.4495, 0.8856], ["O", 0.2794, 0.6941, 0.8635], ["Al", 0.6118, 0.4286, 0.7873], ["O", 0.0381, 0.2039, 0.7404], ["N", 0.9807, 0.4627, 0.7552]]}, "structure_after_r2scan": {"lattice_angstrom": [[9.228, 5.328, 0.0], [-9.228, 5.328, 0.0], [0.0, 0.0, 45.11]], "sites_fractional": [["Si", 0.9991, 0.4976, 0.6074], ["Si", 0.1617, 0.8373, 0.6078], ["Si", 0.9992, 0.0041, 0.6072], ["Si", 0.1701, 0.3389, 0.6073], ["Si", 0.3315, 0.671, 0.6082], ["Si", 0.3366, 0.1721, 0.6092], ["Si", 0.502, 0.5035, 0.6053], ["Si", 0.6684, 0.8375, 0.6083], ["Si", 0.4959, 0.0001, 0.6081], ["Si", 0.6683, 0.3351, 0.6076], ["Si", 0.8343, 0.6693, 0.6072], ["Si", 0.8332, 0.1681, 0.6087], ["C", 0.164, 0.6685, 0.5941], ["C", 0.332, 0.0027, 0.5939], ["C", 0.1685, 0.17, 0.5945], ["C", 0.3352, 0.5059, 0.5934], ["C", 0.4997, 0.8353, 0.5947], ["C", 0.5012, 0.3352, 0.5931], ["C", 0.6688, 0.6708, 0.5937], ["C", 0.8339, 0.0038, 0.5937], ["C", 0.6659, 0.1661, 0.5946], ["C", 0.8351, 0.5024, 0.5937], ["C", 0.997, 0.8365, 0.5934], ["C", 0.9999, 0.3327, 0.5937], ["Si", 0.166, 0.6669, 0.552], ["Si", 0.3331, 0.0007, 0.5521], ["Si", 0.1672, 0.1672, 0.5521], ["Si", 0.3336, 0.5014, 0.5516], ["Si", 0.4997, 0.8335, 0.5522], ["Si", 0.4999, 0.3327, 0.5517], ["Si", 0.6674, 0.6677, 0.5517], ["Si", 0.8335, 0.001, 0.5518], ["Si", 0.6664, 0.1661, 0.5522], ["Si", 0.8337, 0.5004, 0.5518], ["Si", 0.9992, 0.8336, 0.5516], ["Si", 0.9997, 0.3326, 0.5518], ["C", 0.1667, 0.5, 0.5378], ["C", 0.3333, 0.8333, 0.5378], ["C", 0.1667, 1.0, 0.5378], ["C", 0.3333, 0.3333, 0.5378], ["C", 0.5, 0.6667, 0.5378], ["C", 0.5, 0.1667, 0.5378], ["C", 0.6667, 0.5, 0.5378], ["C", 0.8333, 0.8333, 0.5378], ["C", 0.6667, 1.0, 0.5378], ["C", 0.8333, 0.3333, 0.5378], ["C", 0.0, 0.6667, 0.5378], ["C", 0.0, 0.1667, 0.5378], ["Si", 0.1667, 0.5, 0.4959], ["Si", 0.3333, 0.8333, 0.4959], ["Si", 0.1667, 1.0, 0.4959], ["Si", 0.3333, 0.3333, 0.4959], ["Si", 0.5, 0.6667, 0.4959], ["Si", 0.5, 0.1667, 0.4959], ["Si", 0.6667, 0.5, 0.4959], ["Si", 0.8333, 0.8333, 0.4959], ["Si", 0.6667, 1.0, 0.4959], ["Si", 0.8333, 0.3333, 0.4959], ["Si", 0.0, 0.6667, 0.4959], ["Si", 0.0, 0.1667, 0.4959], ["C", 0.1667, 0.6667, 0.4819], ["C", 0.3333, 0.0, 0.4819], ["C", 0.1667, 0.1667, 0.4819], ["C", 0.3333, 0.5, 0.4819], ["C", 0.5, 0.8333, 0.4819], ["C", 0.5, 0.3333, 0.4819], ["C", 0.6667, 0.6667, 0.4819], ["C", 0.8333, 0.0, 0.4819], ["C", 0.6667, 0.1667, 0.4819], ["C", 0.8333, 0.5, 0.4819], ["C", 0.0, 0.8333, 0.4819], ["C", 0.0, 0.3333, 0.4819], ["Si", 0.1667, 0.6667, 0.44], ["Si", 0.3333, 0.0, 0.44], ["Si", 0.1667, 0.1667, 0.44], ["Si", 0.3333, 0.5, 0.44], ["Si", 0.5, 0.8333, 0.44], ["Si", 0.5, 0.3333, 0.44], ["Si", 0.6667, 0.6667, 0.44], ["Si", 0.8333, 0.0, 0.44], ["Si", 0.6667, 0.1667, 0.44], ["Si", 0.8333, 0.5, 0.44], ["Si", 0.0, 0.8333, 0.44], ["Si", 0.0, 0.3333, 0.44], ["C", 1.0, 0.5, 0.4262], ["C", 0.1667, 0.8333, 0.4262], ["C", 0.0, 0.0, 0.4262], ["C", 0.1667, 0.3333, 0.4262], ["C", 0.3333, 0.6667, 0.4262], ["C", 0.3333, 0.1667, 0.4262], ["C", 0.5, 0.5, 0.4262], ["C", 0.6667, 0.8333, 0.4262], ["C", 0.5, 1.0, 0.4262], ["C", 0.6667, 0.3333, 0.4262], ["C", 0.8333, 0.6667, 0.4262], ["C", 0.8333, 0.1667, 0.4262], ["Si", 1.0, 0.5, 0.3842], ["Si", 0.1667, 0.8333, 0.3842], ["Si", 0.0, 0.0, 0.3842], ["Si", 0.1667, 0.3333, 0.3842], ["Si", 0.3333, 0.6667, 0.3842], ["Si", 0.3333, 0.1667, 0.3842], ["Si", 0.5, 0.5, 0.3842], ["Si", 0.6667, 0.8333, 0.3842], ["Si", 0.5, 1.0, 0.3842], ["Si", 0.6667, 0.3333, 0.3842], ["Si", 0.8333, 0.6667, 0.3842], ["Si", 0.8333, 0.1667, 0.3842], ["C", 0.1667, 0.6667, 0.3703], ["C", 0.3333, 0.0, 0.3703], ["C", 0.1667, 0.1667, 0.3703], ["C", 0.3333, 0.5, 0.3703], ["C", 0.5, 0.8333, 0.3703], ["C", 0.5, 0.3333, 0.3703], ["C", 0.6667, 0.6667, 0.3703], ["C", 0.8333, 0.0, 0.3703], ["C", 0.6667, 0.1667, 0.3703], ["C", 0.8333, 0.5, 0.3703], ["C", 0.0, 0.8333, 0.3703], ["C", 0.0, 0.3333, 0.3703], ["H", 0.1667, 0.6667, 0.3465], ["H", 0.3333, 0.0, 0.3465], ["H", 0.1667, 0.1667, 0.3465], ["H", 0.3333, 0.5, 0.3465], ["H", 0.5, 0.8333, 0.3465], ["H", 0.5, 0.3333, 0.3465], ["H", 0.6667, 0.6667, 0.3465], ["H", 0.8333, 0.0, 0.3465], ["H", 0.6667, 0.1667, 0.3465], ["H", 0.8333, 0.5, 0.3465], ["H", 0.0, 0.8333, 0.3465], ["H", 0.0, 0.3333, 0.3465], ["Si", 0.0013, 0.5036, 0.9992], ["Si", 0.1694, 0.8345, 0.0028], ["Si", 0.9919, 0.9914, 0.9986], ["Si", 0.1634, 0.3289, 0.9989], ["Si", 0.3345, 0.6609, 0.9991], ["Si", 0.3361, 0.1673, 0.0009], ["Si", 0.4981, 0.4926, 0.001], ["Si", 0.6632, 0.8266, 0.9991], ["Si", 0.5038, 0.9973, 0.0022], ["Si", 0.6658, 0.3307, 0.001], ["Si", 0.8347, 0.6641, 0.998], ["Si", 0.8277, 0.1627, 0.9964], ["C", 0.1697, 0.6659, 0.0137], ["C", 0.3358, 0.9994, 0.015], ["C", 0.1623, 0.1615, 0.0126], ["C", 0.3312, 0.4944, 0.0137], ["C", 0.4994, 0.8277, 0.0137], ["C", 0.5001, 0.3316, 0.0155], ["C", 0.6663, 0.6625, 0.013], ["C", 0.8291, 0.9965, 0.0123], ["C", 0.6679, 0.165, 0.0143], ["C", 0.8347, 0.4993, 0.0134], ["C", 0.9997, 0.8311, 0.0141], ["C", 0.9974, 0.3322, 0.0114], ["Si", 0.1674, 0.6661, 0.0558], ["Si", 0.3338, 0.0002, 0.0564], ["Si", 0.1654, 0.1655, 0.0552], ["Si", 0.3327, 0.4987, 0.0556], ["Si", 0.5001, 0.8319, 0.0558], ["Si", 0.4999, 0.3332, 0.0564], ["Si", 0.667, 0.6659, 0.0553], ["Si", 0.8322, 0.9995, 0.0549], ["Si", 0.6676, 0.1665, 0.0558], ["Si", 0.8339, 0.5003, 0.0554], ["Si", 0.9995, 0.833, 0.0558], ["Si", 0.9988, 0.3329, 0.0547], ["C", 0.1667, 0.5, 0.0696], ["C", 0.3333, 0.8333, 0.0696], ["C", 0.1667, 1.0, 0.0696], ["C", 0.3333, 0.3333, 0.0696], ["C", 0.5, 0.6667, 0.0696], ["C", 0.5, 0.1667, 0.0696], ["C", 0.6667, 0.5, 0.0696], ["C", 0.8333, 0.8333, 0.0696], ["C", 0.6667, 1.0, 0.0696], ["C", 0.8333, 0.3333, 0.0696], ["C", 0.0, 0.6667, 0.0696], ["C", 0.0, 0.1667, 0.0696], ["Si", 0.1667, 0.5, 0.1116], ["Si", 0.3333, 0.8333, 0.1116], ["Si", 0.1667, 1.0, 0.1116], ["Si", 0.3333, 0.3333, 0.1116], ["Si", 0.5, 0.6667, 0.1116], ["Si", 0.5, 0.1667, 0.1116], ["Si", 0.6667, 0.5, 0.1116], ["Si", 0.8333, 0.8333, 0.1116], ["Si", 0.6667, 1.0, 0.1116], ["Si", 0.8333, 0.3333, 0.1116], ["Si", 0.0, 0.6667, 0.1116], ["Si", 0.0, 0.1667, 0.1116], ["C", 0.1667, 0.6667, 0.1256], ["C", 0.3333, 0.0, 0.1256], ["C", 0.1667, 0.1667, 0.1256], ["C", 0.3333, 0.5, 0.1256], ["C", 0.5, 0.8333, 0.1256], ["C", 0.5, 0.3333, 0.1256], ["C", 0.6667, 0.6667, 0.1256], ["C", 0.8333, 0.0, 0.1256], ["C", 0.6667, 0.1667, 0.1256], ["C", 0.8333, 0.5, 0.1256], ["C", 0.0, 0.8333, 0.1256], ["C", 0.0, 0.3333, 0.1256], ["Si", 0.1667, 0.6667, 0.1675], ["Si", 0.3333, 0.0, 0.1675], ["Si", 0.1667, 0.1667, 0.1675], ["Si", 0.3333, 0.5, 0.1675], ["Si", 0.5, 0.8333, 0.1675], ["Si", 0.5, 0.3333, 0.1675], ["Si", 0.6667, 0.6667, 0.1675], ["Si", 0.8333, 0.0, 0.1675], ["Si", 0.6667, 0.1667, 0.1675], ["Si", 0.8333, 0.5, 0.1675], ["Si", 0.0, 0.8333, 0.1675], ["Si", 0.0, 0.3333, 0.1675], ["C", 1.0, 0.5, 0.1813], ["C", 0.1667, 0.8333, 0.1813], ["C", 0.0, 0.0, 0.1813], ["C", 0.1667, 0.3333, 0.1813], ["C", 0.3333, 0.6667, 0.1813], ["C", 0.3333, 0.1667, 0.1813], ["C", 0.5, 0.5, 0.1813], ["C", 0.6667, 0.8333, 0.1813], ["C", 0.5, 1.0, 0.1813], ["C", 0.6667, 0.3333, 0.1813], ["C", 0.8333, 0.6667, 0.1813], ["C", 0.8333, 0.1667, 0.1813], ["Si", 1.0, 0.5, 0.2233], ["Si", 0.1667, 0.8333, 0.2233], ["Si", 0.0, 0.0, 0.2233], ["Si", 0.1667, 0.3333, 0.2233], ["Si", 0.3333, 0.6667, 0.2233], ["Si", 0.3333, 0.1667, 0.2233], ["Si", 0.5, 0.5, 0.2233], ["Si", 0.6667, 0.8333, 0.2233], ["Si", 0.5, 1.0, 0.2233], ["Si", 0.6667, 0.3333, 0.2233], ["Si", 0.8333, 0.6667, 0.2233], ["Si", 0.8333, 0.1667, 0.2233], ["C", 0.1667, 0.6667, 0.2372], ["C", 0.3333, 0.0, 0.2372], ["C", 0.1667, 0.1667, 0.2372], ["C", 0.3333, 0.5, 0.2372], ["C", 0.5, 0.8333, 0.2372], ["C", 0.5, 0.3333, 0.2372], ["C", 0.6667, 0.6667, 0.2372], ["C", 0.8333, 0.0, 0.2372], ["C", 0.6667, 0.1667, 0.2372], ["C", 0.8333, 0.5, 0.2372], ["C", 0.0, 0.8333, 0.2372], ["C", 0.0, 0.3333, 0.2372], ["H", 0.1667, 0.6667, 0.261], ["H", 0.3333, 0.0, 0.261], ["H", 0.1667, 0.1667, 0.261], ["H", 0.3333, 0.5, 0.261], ["H", 0.5, 0.8333, 0.261], ["H", 0.5, 0.3333, 0.261], ["H", 0.6667, 0.6667, 0.261], ["H", 0.8333, 0.0, 0.261], ["H", 0.6667, 0.1667, 0.261], ["H", 0.8333, 0.5, 0.261], ["H", 0.0, 0.8333, 0.261], ["H", 0.0, 0.3333, 0.261], ["Al", 0.9935, 0.7105, 0.6719], ["O", 0.8483, 0.1222, 0.8837], ["Al", 0.9997, 0.0985, 0.8783], ["O", 0.316, 0.5493, 0.818], ["Al", 0.8987, 0.4243, 0.7924], ["O", 0.1333, 0.0265, 0.7441], ["N", 0.0578, 0.5928, 0.8109], ["O", 0.5152, 0.8788, 0.8952], ["N", 0.4009, 0.0364, 0.9147], ["O", 0.0129, 0.0853, 0.8377], ["Y", 0.1585, 0.1413, 0.9365], ["O", 0.9963, 0.0093, 0.6445], ["Al", 0.9883, 0.8136, 0.8855], ["O", 0.0942, 0.0142, 0.8922], ["O", 0.3109, 0.6429, 0.7658], ["Al", 0.4572, 0.2003, 0.894], ["Al", 0.0151, 0.0317, 0.7152], ["Al", 0.4164, 0.0715, 0.788], ["N", 0.8565, 0.5295, 0.694], ["Al", 0.7861, 0.7829, 0.9406], ["N", 0.1496, 0.8475, 0.6456], ["O", 0.5188, 0.8764, 0.7212], ["O", 0.5585, 0.6666, 0.8603], ["O", 0.0588, 0.3703, 0.8465], ["O", 0.3765, 0.3664, 0.8516], ["Al", 0.5253, 0.34, 0.9434], ["O", 0.8345, 0.1639, 0.6464], ["Al", 0.699, 0.6726, 0.8837], ["O", 0.158, 0.2993, 0.7928], ["O", 0.655, 0.3306, 0.9658], ["O", 0.7231, 0.909, 0.7675], ["N", 0.2479, 0.0905, 0.8017], ["Al", 0.4336, 0.7041, 0.8825], ["Al", 0.3297, 0.4878, 0.7798], ["O", 0.1814, 0.8445, 0.9651], ["O", 0.7323, 0.1459, 0.7462], ["Al", 0.7138, 0.0608, 0.7809], ["N", 0.6311, 0.3298, 0.9085], ["O", 0.8109, 0.1546, 0.9605], ["N", 0.83, 0.9682, 0.7023], ["Al", 0.2991, 0.8329, 0.6648], ["O", 0.6146, 0.6749, 0.7332], ["O", 0.1225, 0.2715, 0.8971], ["N", 0.3414, 0.1818, 0.6484], ["Al", 0.0214, 0.698, 0.9466], ["N", 0.8398, 0.2258, 0.8045], ["N", 0.0138, 0.3746, 0.6989], ["Al", 0.6772, 0.3932, 0.7121], ["N", 0.4017, 0.0013, 0.7509], ["O", 0.6241, 0.6365, 0.9194], ["N", 0.5351, 0.4181, 0.6924], ["Al", 0.4981, 0.4839, 0.7269], ["O", 0.1564, 0.3222, 0.962], ["Al", 0.1757, 0.5594, 0.8356], ["O", 0.6499, 0.8017, 0.9617], ["O", 0.9732, 0.9763, 0.9618], ["Al", 0.8377, 0.3402, 0.6701], ["O", 0.3145, 0.6778, 0.645], ["Al", 0.507, 0.1661, 0.6656], ["Al", 0.4633, 0.5387, 0.8318], ["Al", 0.1753, 0.328, 0.7132], ["O", 0.0225, 0.5403, 0.9623], ["O", 0.1602, 0.1697, 0.692], ["Y", 0.6411, 0.079, 0.9243], ["O", 0.398, 0.1179, 0.8589], ["Al", 0.1924, 0.1926, 0.7657], ["Y", 0.1241, 0.4588, 0.9297], ["Al", 0.1662, 0.5019, 0.6672], ["O", 0.6294, 0.4336, 0.748], ["O", 0.3016, 0.4717, 0.6897], ["N", 0.6728, 0.3357, 0.6456], ["N", 0.8282, 0.6208, 0.8667], ["Al", 0.8299, 0.9982, 0.6627], ["O", 0.9444, 0.4334, 0.8977], ["Al", 0.5613, 0.0686, 0.7242], ["Al", 0.0257, 0.5561, 0.7161], ["Al", 0.1626, 0.0264, 0.6652], ["O", 0.5591, 0.025, 0.8043], ["O", 0.4901, 0.4784, 0.9637], ["O", 0.4742, 0.9953, 0.6452], ["Al", 0.215, 0.9297, 0.7264], ["O", 0.8312, 0.6593, 0.6449], ["Y", 0.2951, 0.8894, 0.8793], ["Al", 0.0151, 0.2377, 0.8179], ["O", 0.193, 0.3644, 0.6433], ["Al", 0.3584, 0.8046, 0.7441], ["O", 0.0798, 0.7538, 0.9099], ["O", 0.9267, 0.8085, 0.8058], ["Al", 0.378, 0.2179, 0.8304], ["N", 0.3496, 0.1678, 0.9633], ["O", 0.3749, 0.2937, 0.9115], ["O", 0.8419, 0.836, 0.9011], ["Al", 0.3632, 0.368, 0.6661], ["O", 0.5122, 0.5013, 0.6418], ["N", 0.5379, 0.251, 0.8071], ["Al", 0.6692, 0.5008, 0.6614], ["O", 0.0573, 0.8871, 0.6955], ["O", 0.9967, 0.4748, 0.644], ["Al", 0.3485, 0.0019, 0.9519], ["Al", 0.1281, 0.6198, 0.7708], ["O", 0.0844, 0.8428, 0.8494], ["O", 0.686, 0.8549, 0.6439], ["Al", 0.4731, 0.6148, 0.9414], ["Al", 0.9186, 0.2743, 0.7344], ["O", 0.3397, 0.9768, 0.6929], ["Al", 0.9096, 0.2988, 0.8717], ["N", 0.3194, 0.3748, 0.7457], ["N", 0.5291, 0.533, 0.7952], ["N", 0.6446, 0.215, 0.6971], ["Al", 0.0773, 0.9653, 0.8217], ["O", 0.7924, 0.5146, 0.8], ["O", 0.3413, 0.6431, 0.9626], ["N", 0.854, 0.6796, 0.9602], ["O", 0.1507, 0.6639, 0.6844], ["N", 0.3464, 0.549, 0.9077], ["Al", 0.676, 0.8607, 0.7259], ["Al", 0.9315, 0.6638, 0.8276], ["Al", 0.6653, 0.1986, 0.8243], ["Y", 0.7371, 0.7158, 0.7759], ["O", 0.4958, 0.989, 0.9658], ["O", 0.7569, 0.3037, 0.8559], ["N", 0.1574, 0.7397, 0.7393], ["Al", 0.3119, 0.3825, 0.8889], ["Al", 0.7831, 0.4414, 0.8854], ["O", 0.2801, 0.6867, 0.8625], ["Al", 0.608, 0.4163, 0.7871], ["O", 0.0324, 0.1929, 0.7398], ["N", 0.9726, 0.4489, 0.7548]]}, "definitions": "The barrier for holes is the channel's valence edge less the insulator's, and that for electrons is the insulator's conduction edge less the channel's. By our own rule, the glass's valence edge passes over one filled level for every 20 anions, which in oxides usually puts it 0.2 to 0.7 eV under the highest, and with nitrogen can put it further. Its conduction edge passes over up to as many empty levels that are spread over fewer than ten atoms.", "run_times": ["r²SCAN and HSE06 on the channel's crystal (8 atoms): 8 s on 16 vCPUs (Intel Xeon).", "melt, quench and vibrations of the glass with PET-MAD, 6 runs (129 atoms): 2,874 to 3,002 s each on 4 vCPUs (AMD EPYC).", "r²SCAN relaxation of the glass in the DFT code, 6 runs (129 atoms): 122 to 283 s each on 16 vCPUs (AMD EPYC).", "levels of the glass in the DFT code, once with HSE06 and twice with dielectric-dependent PBE0, 6 runs (129 atoms): 175 to 355 s each on 16 vCPUs (AMD EPYC).", "melt and quench of the insulator on the channel with PET-MAD, 10 runs (296 atoms): 1,371 to 2,612 s each on 16 vCPUs (AMD EPYC).", "r²SCAN relaxation of the stack in the DFT code, 10 runs (392 atoms): 145 to 282 s each on 16 vCPUs (AMD EPYC)."]}